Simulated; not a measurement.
{"material": "amorphous SiO₂/largely crystalline HfO₂ with an oxide layer of 50% Al and 50% Ta, at 10.9×10¹⁴ cations/cm²", "family": "thinner and thicker dipole layers between amorphous silica and largely crystalline hafnia", "design": {"dopant": "Ta", "codopant": "Al", "share": 50, "cations": 12}, "added_cations_1e14_per_cm2": {"Al": 5.44, "Ta": 5.44}, "method": "Learned potentials made this structure. NEP89 quenched the two films, and PET-MAD relaxed them, and then, with every mass set to 25 u, melted the middle of the stack at 5000 K, held it at 3200 K for 4.5 ps, cooled it to 1400 K in 9 ps and then to 100 K, and relaxed it. r²SCAN at 500 eV (PAW, Γ point, dipole correction) then relaxed it for up to 12 steps, towards 0.12 eV/Å. Atoms tagged 0 stayed where the potentials put them, and those tagged 2 moved as one body. The undoped stacks' and crystalline oxides' values were calculated beforehand in the DFT code, with the same PAW files. A threshold shift is the vacuum step of a blank, which is the same stack with a layer of HfO₂, less this stack's. The blank's layer has as many cations as this one. What HSE06 adds to the blank is taken from a blank with eight. No cell was tested for whether bonds still join the silica to the hafnia.", "check_against_measurements": "At this dose the method failed its check. With La, Al and Y, mean shifts from the blank were 0.37 V off, where predicting no shift gives 0.29, though the three came out in the measured order. From the stack with no layer, which wasn't the check's zero, they were 0.20 V off. The measured values were interpolated or scaled from other doses, and the other elements and quantities are unchecked at this one. Measured with Al alone, in other stacks: +40 mV for each 10¹⁴/cm² (Suarez-Segovia et al., IEEE Electron Device Letters), and +0.12 V for 0.56 nm of its oxide (Zheng et al., IEEE Transactions on Electron Devices, 2022). Measured with Ta alone, in other stacks: about +0.1 V from a cap of unknown dose (Sato et al., VLSI Symposium 2008).", "limits": "There is no silicon channel, gate metal or fixed charge, and the layer was put at the interface by hand. The potentials have no explicit long-range electrostatics. PET-MAD's energies favour large dipoles more than r²SCAN's do, so it probably exaggerates differences between layers. The slab's free faces can set its gap. The melt's height is fixed by an assumed volume for each oxide, which the added thickness mostly repeats.", "note": "This is one small glass. Its step scatters from glass to glass by 0.6 to 1.2 V, depending on the layer, so only the mean of many is a prediction. A state's shares are as the DFT code divides it among the atoms, and another division would give other shares.", "zero_of_the_shifts": "The blank only adds HfO₂ to HfO₂, which should shift nothing, yet its vacuum step lies 0.41 ± 0.05 V from that of the stack with no layer, for an unknown cause. So the zero of these shifts is unsure by about that much, and those from the blank were mostly more negative than the measured ones.", "threshold_shift_of_all_cells_V": {"mean": 0.024, "standard_error": 0.073, "cells": 128, "mean_from_the_stack_with_no_layer": 0.434}, "r2SCAN": {"vacuum_step_hafnia_less_silica_eV": -2.09, "slab_gap_eV": 3.376, "highest_filled_state_shares": {"O": 0.94, "Si": 0.04, "Hf": 0.0, "Ta": 0.01, "Al": 0.01}, "lowest_empty_state_shares": {"O": 0.4, "Si": 0.0, "Hf": 0.27, "Ta": 0.34, "Al": 0.0}, "threshold_shift_V": 0.28, "largest_force_left_eV_per_angstrom": 0.094, "dopants": {"Al": {"effective_coordination_number": 4.17, "oxygen_bond_angstrom": 1.798, "share_of_its_oxygens_on_Si": 0.17, "share_of_its_oxygens_on_Hf": 0.28}, "Ta": {"effective_coordination_number": 4.74, "oxygen_bond_angstrom": 1.919, "share_of_its_oxygens_on_Si": 0.3, "share_of_its_oxygens_on_Hf": 0.3}}, "Si_O_Si_bridges": 43, "oxygens_on_one_Si": 10, "O_O_bonds": 0}, "structure_from_the_learned_potentials": {"cell_angstrom": [10.5, 10.5, 30.0], "elements": "O Si Si Si O O O Si O O O Si Si O Si O Si Si Si O Si O O Si O O O Si Si O O O O O Si O O Si O O Si O O O O Si O O Si O O O O Si O Si O O O Si Si O O Si O O O O O O O O Hf O O Hf O O O O Hf O O Hf Hf O Hf O O O Hf O Hf O O O O O Hf O Hf O O O Hf O O Hf O O Hf Hf O O Hf O O O O Hf Hf O O O O Hf O Hf O O Hf O O O Hf O O O Hf O Hf O O Hf O O O O O O O O O O O O Ta Ta Ta O O O Ta O Al O Ta O Al O O O Ta Al O O Al Al Al O", "tags": "111000111110010001101110010110011100010110000011001010110000011100100001212122111212211222111112212121112212111121222211221111222212112222221121111111111111111111111111111111111111", "positions_angstrom": [[4.575, 3.232, 12.188], [3.927, 4.361, 11.248], [6.418, 7.365, 8.953], [1.159, 3.825, 5.789], [6.919, 7.622, 5.805], [6.469, 1.469, 6.026], [10.365, 4.034, 9.699], [10.284, 2.676, 10.605], [10.04, 0.314, 12.55], [8.176, 10.242, 10.662], [3.894, 9.496, 11.26], [8.874, 3.632, 6.115], [10.361, 4.846, 8.29], [4.46, 1.667, 14.204], [3.841, 4.795, 5.593], [1.033, 4.197, 7.376], [7.846, 0.888, 6.704], [7.231, 0.736, 9.812], [4.579, 9.648, 9.795], [4.77, 3.497, 5.194], [7.583, 2.939, 11.819], [9.964, 1.362, 9.656], [2.115, 0.617, 13.273], [8.081, 8.376, 6.689], [1.217, 0.791, 8.026], [7.198, 4.51, 11.85], [1.856, 8.238, 7.207], [3.396, 0.449, 14.306], [0.43, 0.065, 9.247], [8.982, 2.022, 6.408], [10.392, 9.069, 8.659], [4.861, 5.688, 11.373], [5.302, 8.215, 9.7], [3.174, 7.309, 12.653], [2.26, 1.358, 6.923], [3.602, 4.779, 7.192], [3.718, 9.927, 8.416], [8.784, 9.825, 12.122], [2.317, 4.683, 5.001], [7.152, 2.233, 10.427], [5.339, 2.874, 13.588], [7.567, 8.204, 8.248], [1.594, 2.268, 5.774], [10.159, 4.002, 5.163], [4.715, 6.122, 5.271], [6.066, 3.047, 6.077], [2.494, 4.806, 11.828], [5.674, 0.308, 9.816], [0.318, 7.854, 7.682], [0.245, 6.421, 8.456], [1.254, 10.286, 10.645], [8.157, 9.908, 6.148], [5.457, 1.057, 17.494], [4.162, 3.597, 8.135], [9.185, 2.893, 11.776], [4.168, 8.566, 12.593], [7.372, 3.883, 5.553], [3.384, 2.216, 7.736], [7.768, 0.681, 8.289], [3.17, 9.232, 7.04], [5.41, 7.195, 6.281], [3.958, 3.911, 9.69], [7.223, 6.602, 10.132], [1.049, 0.69, 12.041], [5.585, 6.609, 7.796], [2.811, 0.039, 6.147], [1.102, 2.232, 11.456], [9.612, 7.793, 6.562], [8.996, 4.578, 7.437], [4.389, 8.449, 6.349], [5.712, 3.369, 7.649], [4.034, 9.529, 13.881], [4.191, 10.467, 24.571], [9.542, 5.04, 20.856], [5.663, 10.468, 23.186], [3.169, 10.394, 20.945], [2.898, 8.725, 24.943], [8.183, 6.967, 22.991], [5.464, 5.604, 17.381], [7.114, 6.995, 19.416], [0.576, 1.67, 19.505], [8.186, 3.468, 22.992], [9.56, 8.752, 21.079], [4.191, 3.468, 24.573], [6.775, 5.221, 23.477], [1.954, 7.107, 19.293], [0.648, 5.355, 19.598], [5.658, 6.969, 23.183], [0.092, 1.717, 24.994], [0.091, 8.719, 24.996], [5.706, 1.617, 19.558], [8.155, 1.328, 16.786], [8.263, 3.433, 20.815], [7.038, 1.693, 21.292], [4.263, 4.936, 20.618], [2.938, 10.469, 22.985], [5.339, 8.717, 24.999], [1.772, 8.735, 21.256], [9.443, 3.468, 24.574], [6.474, 9.676, 15.382], [1.524, 5.222, 23.472], [4.426, 10.353, 19.334], [3.109, 0.399, 15.937], [1.798, 5.426, 21.317], [1.528, 1.72, 23.47], [0.407, 6.971, 23.181], [6.171, 6.979, 15.387], [6.778, 1.718, 23.479], [4.37, 1.682, 21.183], [7.083, 8.742, 21.345], [5.776, 8.697, 19.755], [8.477, 6.944, 20.878], [5.663, 3.469, 23.186], [7.033, 5.213, 21.291], [1.527, 8.72, 23.469], [0.412, 10.47, 23.18], [0.089, 5.219, 24.996], [5.336, 5.219, 24.999], [5.674, 7.895, 12.724], [3.128, 3.292, 20.835], [9.441, 6.969, 24.573], [8.189, 10.462, 22.993], [6.718, 3.444, 19.331], [9.887, 6.991, 19.372], [1.926, 5.155, 14.814], [8.478, 0.01, 20.862], [2.936, 3.47, 22.989], [9.446, 10.466, 24.572], [8.149, 5.221, 24.947], [8.152, 1.72, 24.948], [0.444, 8.757, 19.533], [2.896, 5.224, 24.942], [4.338, 8.717, 21.272], [9.464, 3.194, 18.793], [6.776, 8.718, 23.476], [2.931, 6.978, 22.987], [0.41, 3.471, 23.181], [2.899, 1.721, 24.942], [4.188, 6.97, 24.572], [5.339, 1.718, 24.999], [3.219, 6.979, 20.898], [1.766, 1.547, 21.25], [8.149, 8.718, 24.949], [5.853, 5.393, 19.389], [9.918, 6.361, 15.685], [9.901, 0.0, 19.298], [6.834, 2.335, 13.127], [7.551, 9.668, 13.083], [8.405, 8.985, 17.373], [7.762, 6.708, 13.304], [7.054, 10.474, 19.343], [2.009, 10.394, 19.178], [8.848, 8.404, 14.886], [5.504, 4.154, 14.564], [0.588, 8.318, 17.392], [5.741, 8.72, 17.693], [1.85, 6.026, 13.188], [6.968, 10.178, 17.025], [6.58, 6.258, 11.855], [1.488, 3.521, 19.677], [7.6, 4.31, 16.447], [10.271, 3.475, 16.003], [3.252, 0.901, 17.776], [9.541, 8.359, 12.026], [6.221, 5.195, 15.772], [0.011, 5.67, 12.776], [8.796, 3.048, 16.999], [3.85, 2.449, 18.894], [1.935, 7.134, 17.449], [1.184, 5.488, 17.546], [1.021, 7.696, 13.917], [4.606, 7.057, 19.434], [9.736, 7.272, 13.564], [5.072, 7.337, 16.789], [9.55, 1.83, 20.987], [3.377, 7.478, 16.665], [7.007, 8.37, 14.223], [9.566, 7.983, 16.471], [0.567, 5.047, 15.948], [1.628, 1.788, 17.695]]}, "structure_after_r2SCAN": {"cell_angstrom": [10.5, 10.5, 30.0], "elements": "O Si Si Si O O O Si O O O Si Si O Si O Si Si Si O Si O O Si O O O Si Si O O O O O Si O O Si O O Si O O O O Si O O Si O O O O Si O Si O O O Si Si O O Si O O O O O O O O Hf O O Hf O O O O Hf O O Hf Hf O Hf O O O Hf O Hf O O O O O Hf O Hf O O O Hf O O Hf O O Hf Hf O O Hf O O O O Hf Hf O O O O Hf O Hf O O Hf O O O Hf O O O Hf O Hf O O Hf O O O O O O O O O O O O Ta Ta Ta O O O Ta O Al O Ta O Al O O O Ta Al O O Al Al Al O", "tags": "111000111110010001101110010110011100010110000011001010110000011100100001212122111212211222111112212121112212111121222211221111222212112222221121111111111111111111111111111111111111", "positions_angstrom": [[4.414, 3.066, 12.092], [3.79, 4.262, 11.225], [6.417, 7.362, 8.937], [1.159, 3.825, 5.789], [6.919, 7.622, 5.805], [6.469, 1.469, 6.026], [10.34, 4.049, 9.706], [10.212, 2.68, 10.581], [9.897, 0.295, 12.542], [8.119, 10.291, 10.612], [3.786, 9.454, 11.198], [8.874, 3.632, 6.115], [10.361, 4.846, 8.29], [4.356, 1.476, 14.1], [3.841, 4.795, 5.593], [1.033, 4.197, 7.376], [7.846, 0.888, 6.704], [7.162, 0.768, 9.771], [4.554, 9.641, 9.788], [4.77, 3.497, 5.194], [7.487, 2.908, 11.765], [9.93, 1.383, 9.612], [1.96, 0.551, 13.23], [8.081, 8.376, 6.689], [1.217, 0.791, 8.026], [7.081, 4.465, 11.869], [1.856, 8.238, 7.207], [3.242, 0.31, 14.203], [0.391, 0.076, 9.22], [8.982, 2.022, 6.408], [10.392, 9.069, 8.659], [4.716, 5.584, 11.407], [5.34, 8.231, 9.724], [2.942, 7.233, 12.445], [2.26, 1.358, 6.923], [3.602, 4.779, 7.192], [3.718, 9.927, 8.416], [8.654, 9.817, 12.063], [2.317, 4.683, 5.001], [7.076, 2.284, 10.335], [5.196, 2.704, 13.472], [7.567, 8.204, 8.248], [1.594, 2.268, 5.774], [10.159, 4.002, 5.163], [4.715, 6.122, 5.271], [6.066, 3.047, 6.077], [2.334, 4.675, 11.749], [5.615, 0.328, 9.835], [0.318, 7.854, 7.682], [0.245, 6.421, 8.456], [1.155, 10.279, 10.643], [8.157, 9.908, 6.148], [5.161, 0.901, 17.324], [4.162, 3.597, 8.135], [9.088, 2.88, 11.739], [3.971, 8.457, 12.486], [7.372, 3.883, 5.553], [3.384, 2.216, 7.736], [7.768, 0.681, 8.289], [3.17, 9.232, 7.04], [5.41, 7.195, 6.281], [3.889, 3.89, 9.669], [7.144, 6.477, 10.074], [0.899, 0.672, 12.016], [5.585, 6.609, 7.796], [2.811, 0.039, 6.147], [0.99, 2.221, 11.478], [9.612, 7.793, 6.562], [8.996, 4.578, 7.437], [4.389, 8.449, 6.349], [5.712, 3.369, 7.649], [3.809, 9.357, 13.812], [3.806, 10.264, 24.341], [9.163, 4.842, 20.629], [5.278, 10.265, 22.956], [2.801, 10.194, 20.729], [2.514, 8.522, 24.713], [7.799, 6.763, 22.761], [5.124, 5.445, 17.174], [6.749, 6.793, 19.189], [0.221, 1.485, 19.277], [7.802, 3.264, 22.763], [9.179, 8.548, 20.858], [3.806, 3.264, 24.343], [6.39, 5.017, 23.247], [1.6, 6.902, 19.074], [0.27, 5.143, 19.361], [5.274, 6.766, 22.954], [-0.293, 1.514, 24.764], [-0.293, 8.516, 24.766], [5.365, 1.436, 19.352], [7.851, 1.154, 16.588], [7.896, 3.245, 20.6], [6.67, 1.492, 21.078], [3.889, 4.746, 20.409], [2.553, 10.265, 22.755], [4.954, 8.513, 24.769], [1.389, 8.542, 21.034], [9.058, 3.264, 24.344], [6.212, 9.552, 15.192], [1.14, 5.019, 23.242], [4.063, 10.177, 19.119], [2.87, 0.238, 15.798], [1.409, 5.233, 21.092], [1.144, 1.516, 23.24], [0.022, 6.768, 22.951], [5.905, 6.841, 15.221], [6.394, 1.514, 23.249], [4.0, 1.482, 20.974], [6.704, 8.538, 21.123], [5.403, 8.498, 19.534], [8.104, 6.744, 20.648], [5.278, 3.266, 22.956], [6.65, 5.022, 21.07], [1.142, 8.517, 23.239], [0.027, 10.266, 22.95], [-0.295, 5.016, 24.766], [4.952, 5.016, 24.769], [5.484, 7.812, 12.634], [2.768, 3.096, 20.618], [9.056, 6.765, 24.343], [7.804, 10.258, 22.763], [6.37, 3.252, 19.117], [9.525, 6.792, 19.155], [1.645, 5.0, 14.648], [8.121, -0.182, 20.645], [2.551, 3.267, 22.759], [9.061, 10.262, 24.342], [7.765, 5.017, 24.717], [7.767, 1.517, 24.718], [0.079, 8.56, 19.329], [2.511, 5.021, 24.713], [3.958, 8.518, 21.042], [9.16, 3.049, 18.551], [6.392, 8.515, 23.246], [2.547, 6.774, 22.757], [0.026, 3.267, 22.951], [2.515, 1.518, 24.712], [3.803, 6.767, 24.342], [4.955, 1.514, 24.769], [2.851, 6.763, 20.671], [1.392, 1.35, 21.031], [7.765, 8.514, 24.719], [5.486, 5.199, 19.174], [9.614, 6.246, 15.477], [9.553, -0.189, 19.112], [6.71, 2.221, 13.019], [7.366, 9.6, 12.938], [8.073, 8.8, 17.227], [7.606, 6.7, 13.212], [6.7, 10.278, 19.143], [1.649, 10.222, 18.964], [8.674, 8.401, 14.737], [5.297, 3.99, 14.438], [0.274, 8.15, 17.216], [5.393, 8.557, 17.48], [1.643, 5.926, 13.048], [6.661, 10.026, 16.85], [6.434, 6.191, 11.777], [1.14, 3.326, 19.465], [7.336, 4.217, 16.333], [9.937, 3.319, 15.72], [2.914, 0.747, 17.615], [9.423, 8.363, 11.924], [5.965, 5.072, 15.617], [-0.172, 5.664, 12.575], [8.498, 2.882, 16.765], [3.512, 2.293, 18.696], [1.601, 6.945, 17.24], [0.824, 5.308, 17.324], [0.863, 7.585, 13.878], [4.246, 6.858, 19.218], [9.581, 7.256, 13.44], [4.741, 7.178, 16.568], [9.174, 1.657, 20.752], [3.044, 7.286, 16.457], [6.804, 8.287, 14.044], [9.254, 7.852, 16.314], [0.234, 4.887, 15.709], [1.275, 1.609, 17.48]]}, "run_times": ["melt and quench of 2 cells with the learned potential PET-MAD, 64 runs (180 atoms): 3,320 to 6,117 s each on 4 vCPUs (AMD EPYC, Intel Xeon).", "r²SCAN relaxation, 128 runs (180 atoms): 128 to 906 s each on 16 vCPUs (AMD EPYC, Intel Xeon).", "HSE06 single point, 4 runs (180 atoms): 454 to 671 s each on 16 vCPUs (AMD EPYC)."]}